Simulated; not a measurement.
{"formula": "RbCrP2O7", "space_group": "P2_1/c", "property": "magnetic ordering temperature, exchange couplings and magnons", "method": {"name": "r²SCAN+U (U = 1 eV on Cr) fit to collinear orders' energies, with a classical Monte Carlo", "program": "The DFT code and UppASD 6.0.2", "known_error": "On oxides and fluorides with a U it was mostly too low, and came within a quarter of the measured ordering temperature for 7 of 9 in our first test but only 1 of 11 in a second, where it gave 0.1 to 2 times the measured one, and it was far too high for a ferromagnetic iodide."}, "notes": ["These values belong to the calculated collinear order, which may well not be the real one, and another order would have others.", "The couplings are from the energies of collinear orders, with the relaxed crystal held. 14 runs were made, in cells of up to 88 atoms. The k-meshes have 12 to 20 points.", "The model leaves out anisotropy, which can hold a collinear order against a small gain.", "The Curie–Weiss temperature is much rougher than an ordering temperature, and can have the wrong sign where couplings compete.", "A coupling's neighbours are the number of such pairs that an atom of its first site has, on average.", "With the same couplings, quantum spins S would have mean-field and Curie–Weiss temperatures (S + 1)/S times as large as these classical ones.", "With a U the couplings and magnons may still be too strong. Classical spins order too low, which can hide that in the temperature.", "The remaining notes are on the crystal's structure and ground state.", "In our tests on oxides, the gap in r²SCAN with a U missed measured ones by 0.5 eV on average, and was about as often too wide as too narrow.", "r²SCAN+U can choose the wrong magnetic order, or give one to a crystal that really has none."], "caution": "Some of these results are doubtful; see the notes after them.", "values": {"neel_temperature_K": null, "mean_field_temperature_K": null, "curie_weiss_temperature_K": -5.1, "model_keeps_the_order": false, "magnon_bandwidth_meV": null, "mean_spins_with_what_they_induce_μB": {"Cr": 3.0}, "chief_couplings": [{"pair": "Cr–Cr", "distance_Å": 5.08, "neighbours": 2, "spins": "opposed", "J_meV": -0.59}, {"pair": "Cr–Cr", "distance_Å": 5.15, "neighbours": 1, "spins": "opposed", "J_meV": -0.33}, {"pair": "Cr–Cr", "distance_Å": 5.17, "neighbours": 1, "spins": "opposed", "J_meV": 0.03}, {"pair": "Cr–Cr", "distance_Å": 6.08, "neighbours": 2, "spins": "parallel", "J_meV": 0.53}, {"pair": "Cr–Cr", "distance_Å": 6.36, "neighbours": 2, "spins": "parallel", "J_meV": -0.45}]}, "structure": {"cell": {"a": 7.485, "b": 9.921, "c": 8.255, "beta": 106}, "sites": [["Rb", "4e", 0.185, 0.1864, 0.0506], ["Cr", "4e", 0.2373, 0.6005, 0.2608], ["P", "4e", 0.1309, 0.5964, 0.8327], ["P", "4e", 0.4339, 0.6328, 0.6887], ["O", "4e", 0.009, 0.5014, 0.2747], ["O", "4e", 0.0866, 0.7372, 0.758], ["O", "4e", 0.1454, 0.5898, 0.0166], ["O", "4e", 0.3189, 0.6037, 0.5111], ["O", "4e", 0.3299, 0.5537, 0.8089], ["O", "4e", 0.3706, 0.0757, 0.7663], ["O", "4e", 0.4439, 0.7188, 0.2402]], "relaxed_in": "r²SCAN+U (U = 1 eV on Cr)", "starting_structure": "a measured one from the Crystallography Open Database"}, "ground_state": {"method": "r²SCAN+U", "program": "dft", "energy_above_hull_meV_per_atom": 0, "magnetic_order": "antiferromagnetic"}, "notes_on_the_results": {"notes": ["They are fitted to E = −Σ J e·e over pairs of unit vectors, so a positive J favours parallel spins. There are 7 couplings, out to 6.9 Å, which take in those of longer bonds. Of the couplings, 2 are too small to tell from none, and taken as none. The fit misses the energies by 0.02 meV per spin, where those energies span 3.1 meV per spin. One of the orders lies 0.55 meV per spin below the calculated order.", "All of one atom's couplings add up to: Cr +1.64 meV. In such a sum each counts as positive where it favours this order. In the model, parallel spins lie 1.5 meV per spin above this order, with the structure held.", "Cooled in UppASD, the model ends in another collinear order, 0.56 meV per spin below this order. That gain is 40.4% of the cooled state's energy. In that state the Cr–Cr pairs at 5.15 Å that are opposed in this order have a mean cosine of +1.00, and the Cr–Cr pairs at 6.36 Å that are parallel in this order have a mean cosine of −1.00.", "In a classical Monte Carlo (UppASD) the cooled state orders at 7.0 K, against 11 K in mean field. Since that state isn't the collinear order that was calculated, neither of its temperatures is given as a value."]}, "run_times": {"this_property": ["r²SCAN+U single point, 14 runs (spin-polarised): from 17 s (44 atoms, 20 k-points) to 45 s (88 atoms, 12 k-points) on 16 vCPUs (AMD EPYC), summing to 7.0 min.", "UppASD, classical Heisenberg Monte Carlo temperature scan with the model's ground state (4 spins and 16 couplings per cell, supercells of some thousands of spins): 20 s on 16 vCPUs (Intel Xeon).", "Together these used 1.9 vCPU-hours."]}}